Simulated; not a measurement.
{"formula": "Sc2CoSn2", "space_group": "C2/m", "property": "orbital make-up of the electronic states", "method": {"name": "r²SCAN, with Löwdin's projections of the states", "program": "our DFT code", "known_error": "In our tests on 61 crystals, our DFT code and VASP agreed within 0.05 eV on a centre and 1 point on a share nine times in ten, but another choice of orbitals often changes a share by 10 to 60% of itself, and typically moves a centre by 0.1 eV, or by 0.3 for an early metal's d and 0.7 for a metal's p."}, "notes": ["Our DFT code projects the states on free atoms' orbitals, made orthogonal by Löwdin's method, and our own script averages over energy, so counts and shares are approximate.", "A shell's centre is the mean energy of the middle 80% of its filled states, over all its element's atoms, and its marks are the means around their 10% and 90% points. Its count includes its share of the bonds, so a formally empty shell has one too.", "Energies are from the Fermi level, and states are counted down to −12 eV, or −17 for Sc 3d, Sn 5s and Sn 5p. A shell may have gaps between its marks, so its centre is a mean and needn't be a level. Weight in a distant band can pull a mark far out, and the centre too.", "Densities of states are of both spins, and are converged to about 5%, except beside narrow peaks and in dips. Those at the Fermi level are averaged over about 0.1 eV, so beside a steep edge they take in its tail.", "The rest of the states lies in shells that aren't named, such as most elements' outer s, or in no orbital, as between the atoms. Most metals' empty p shells aren't projected on, so their neighbours' counts and shares take in part of that weight.", "The d shell of Sc is wide enough to take in part of the neighbours' states, so its weight in the filled states and at the Fermi level can be too high.", "These states are calculated without spin–orbit coupling, which would split Sn 5p.", "The remaining notes are on the crystal's structure and ground state.", "r²SCAN puts the magnetic metals Cr, Fe and Co too low in energy beside many of their compounds, so one that has been made can seem unstable, most of all where that element is among its competing phases."], "caution": "The crystal's structure or ground state is in some doubt; see the notes after the results.", "values": {"filled_shells": {"Sc 3d": {"electrons_per_atom": 1.9, "centre_eV": -1.75, "lower_mark_eV": -5.3, "upper_mark_eV": -0.4}, "Co 3d": {"electrons_per_atom": 8.0, "centre_eV": -1.66, "lower_mark_eV": -2.9, "upper_mark_eV": -0.6}, "Sn 5s": {"electrons_per_atom": 1.4, "centre_eV": -7.9, "lower_mark_eV": -9.7, "upper_mark_eV": -4.1}, "Sn 5p": {"electrons_per_atom": 3.2, "centre_eV": -2.9, "lower_mark_eV": -5.8, "upper_mark_eV": -1.0}}, "states_at_the_fermi_level_per_eV_per_atom": 0.44, "mean_states_per_eV_per_atom_in_ranges_from_the_fermi_level": {"−1.5 to 0 eV": 0.97, "−0.3 to 0 eV": 0.45, "0 to 0.3 eV": 0.57, "0 to 1.5 eV": 0.7}, "shares_at_the_fermi_level_percent": {"Sc 3d": 48, "Co 3d": 27, "Sn 5p": 17, "Sn 5s": 1, "the rest": 7}, "states_at_the_fermi_level_per_eV_per_atom_of_its_element": {"Sc 3d": 0.52, "Co 3d": 0.59, "Sn 5s": 0.012, "Sn 5p": 0.18}}, "structure": {"cell": {"a": 10.314, "b": 4.241, "c": 10.383, "beta": 115.86}, "sites": [["Sc", "4i", 0.008, 0, 0.1715], ["Sc", "4i", 0.1821, 0, 0.6302], ["Co", "4i", 0.2792, 0, 0.1762], ["Sn", "4i", 0.34, 0, 0.9474], ["Sn", "4i", 0.465, 0, 0.6188]], "relaxed_in": "r²SCAN", "starting_structure": "a calculated one from the Alexandria database"}, "ground_state": {"method": "r²SCAN", "program": "our DFT code", "energy_above_hull_meV_per_atom": 59, "magnetic_order": "antiferromagnetic"}, "notes_on_the_results": {"notes": ["Within 1.5 eV of the Fermi level the density of states, per eV and atom and averaged over about 0.1 eV, is highest (1.52) at −1.30 eV. Within 1.5 eV of the Fermi level it is lowest (0.43) at −0.10 eV.", "The remaining notes are on the crystal's structure and ground state.", "Only some starts reach its moments, and DFT often gives such a metal moments that the real one lacks, so this one's may not be real."]}, "run_times": {"this_property": ["Our DFT code, r²SCAN single point with density of states (20 atoms, 144 k-points, 784-point k-mesh for the density of states, spin-polarised): 2.2 min on 16 vCPUs (AMD EPYC)."]}}